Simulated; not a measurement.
{"formula": "Mg3FeSi2O8", "space_group": "P2_1/c", "property": "band gap and magnetic moments under pressure", "method": {"name": "r²SCAN+U (U = 2.5 eV on Fe), from cells of slightly less and more volume with the shape and atoms relaxed, at 0 K", "program": "dft", "known_error": "In our tests of r²SCAN on nine mostly stiff crystals without moments, the gap's dE/d ln V was on average 1.0 eV from the measured one and its dE/dP 7 meV per GPa, though a soft crystal's error per GPa can be many times that, and those tests say nothing of a magnet's slopes."}, "notes": ["The remaining notes are on the crystal's structure and ground state.", "In our tests on oxides, the gap in r²SCAN with a U missed measured ones by 0.5 eV on average, and was about as often too wide as too narrow.", "r²SCAN+U can choose the wrong magnetic order, or give one to a crystal that really has none."], "caution": "Some of these results are doubtful; see the notes after them.", "values": {"gap_slope_with_pressure_meV_per_GPa": -2.0, "gap_slope_with_log_volume_eV": 0.26, "least_direct_gap_slope_with_log_volume_eV": 0.25, "log_moment_slope_with_log_volume": 0.0, "hydrostatic_bulk_modulus_GPa": 132}, "measured": ["Measured on Mg1.50Fe0.50SiO4 (alloy, wadsleyite, Imma): bulk modulus 173 GPa (298 K).", "Measured on Mg1.5Fe0.5SiO4 (alloy, wadsleyite, Imma): bulk modulus 173 GPa (298 K, isothermal)."], "structure": {"cell": {"a": 4.791, "b": 10.253, "c": 7.624, "beta": 128.26}, "sites": [["Mg", "2a", 0, 0, 0], ["Mg", "4e", 0.2567, 0.2226, 0.7489], ["Fe", "2d", 0.5, 0, 0.5], ["Si", "4e", 0.182, 0.5962, 0.2536], ["O", "4e", 0.0409, 0.0515, 0.7522], ["O", "4e", 0.1747, 0.1682, 0.4608], ["O", "4e", 0.248, 0.6626, 0.4718], ["O", "4e", 0.479, 0.0947, 0.2462]], "relaxed_in": "r²SCAN+U (U = 2.5 eV on Fe)", "starting_structure": "a calculated one from the Materials Project"}, "ground_state": {"method": "r²SCAN+U", "program": "dft", "energy_above_hull_meV_per_atom": 2, "band_gap_eV": 3.38, "magnetic_order": "ferromagnetic", "kind_of_order_is_decided_in_this_method": false}, "notes_on_the_results": {"notes": ["With 2% less and more volume (steps of 0.02 in ln V), and the shape and atoms relaxed, in the same magnetic order, the pressure changes by +2.75 and −2.52 GPa, which is a bulk modulus of 132 GPa. Each 1% of volume changes a by 0.22%, b by 0.44% and c by 0.28%, and the angles too.", "The r²SCAN+U gap changes by −7 meV when squeezed and by +3 meV when stretched, so dE/d ln V is 0.26 eV and dE/dP is −2.0 meV per GPa. The two sides differ, so that slope is rough.", "The least direct gap changes by −7 meV when squeezed and by +3 meV when stretched, so its dE/d ln V is 0.25 eV and its dE/dP is −1.9 meV per GPa. The two sides differ, so that slope is rough.", "The integral of the spin density's size, which is 0.29 μB per atom, changes by 0.00% when squeezed and by 0.00% when stretched, so d ln m/d ln V is 0.00. The net moment doesn't change.", "A slope of under 1 eV in the volume is within the method's error, so even its sign is unsure.", "The remaining notes are on the crystal's structure and ground state.", "The magnetic order is undecided, since the lowest states are too close to rank with confidence.", "The gap depends on the order: in r²SCAN+U and on the same k-points, another state, with opposed spins and no net moment, has a gap that is 0.08 eV wider."]}, "run_times": {"this_property": ["r²SCAN+U relaxation in a fixed cell, 7 runs (28 atoms, 128 k-points, spin-polarised): from 68 s (1 step) to 3.1 min (5 steps) on 16 vCPUs (Intel Xeon), summing to 14 min.", "r²SCAN+U single point with band energies, 3 runs (28 atoms, 128 k-points, spin-polarised): from 25 s (bands at 48 k-points) to 62 s (bands at 46 k-points) on 16 vCPUs, summing to 2.2 min.", "Together these used 4.5 vCPU-hours."]}}